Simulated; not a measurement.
{"formula": "Sc2CoAl8", "space_group": "P4/mmm", "property": "plasma frequency and Fermi velocity", "method": {"name": "r²SCAN", "program": "The DFT code and BoltzTraP2 26.3.1", "known_error": "In our tests on 28 metals, its plasma frequencies missed the measured ones by 13% in the median and were mostly too high, most of all in the magnets Fe and FeSn, at 1.7 and 2.6 times the measured."}, "notes": ["BoltzTraP2 interpolated the bands from 126 irreducible k-points. The sums over the Fermi surface are at 300 K, without spin–orbit coupling. The plasma frequency is Drude's, unscreened. All electrons are taken to have one mean free path λ, which isn't calculated. Correlations that make electrons heavier are left out."], "values": {"plasma_frequency_eV": 4.31, "rms_fermi_velocity_1e5_m_per_s": 6.02, "resistivity_times_mean_free_path_1e-16_ohm_m2": 17.4, "lowest_plasma_frequency_eV": 2.82, "highest_plasma_frequency_eV": 4.88, "resistivity_times_mean_free_path_along_best_axis_1e-16_ohm_m2": 14.1, "resistivity_times_mean_free_path_along_worst_axis_1e-16_ohm_m2": 32.5}, "structure": {"cell": {"a": 4.094, "c": 10.736}, "sites": [["Sc", "2g", 0, 0, 0.3089], ["Co", "1a", 0, 0, 0], ["Al", "2e", 0, 0.5, 0.5], ["Al", "2h", 0.5, 0.5, 0.3081], ["Al", "4i", 0, 0.5, 0.1205]], "relaxed_in": "r²SCAN", "starting_structure": "a calculated one from the Alexandria database"}, "ground_state": {"method": "r²SCAN", "program": "dft", "energy_above_hull_meV_per_atom": 0, "magnetic_order": "none"}, "notes_on_the_results": {"notes": ["The plasma frequency is 4.88 eV in the ab plane and 2.82 along c, with a root mean square of 4.31. On their own k-mesh, these sums have 0.32 states per eV and atom at the Fermi level.", "The resistivity times λ is 14.1 × 10⁻¹⁶ Ω m² in the ab plane and 32.5 along c, with a harmonic mean of 17.4."]}, "run_times": {"this_property": ["r²SCAN single point with band energies, 3 runs (11 atoms, 256 k-points): from 11 s (bands at 50 k-points) to 31 s (bands at 126 k-points) on 4 vCPUs (Intel Xeon), summing to 58 s.", "BoltzTraP2, band interpolation and Boltzmann transport, 2 runs (11 atoms, 6 bands): 5 s (50 irreducible k-points) and 5 s (126 irreducible k-points) on 4 vCPUs (Intel Xeon).", "Together these used 4.5 vCPU-minutes."]}}